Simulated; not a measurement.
{"formula": "CeYP2", "space_group": "R-3m", "property": "optical response and colour of a metal", "method": {"name": "r²SCAN", "program": "dft", "known_error": "In our tests on 21 metals, its reflectance near 633 nm missed the measured one by 4 percentage points in the median, but by 19 to 28 in copper, TiN and AuAl₂, and in an earlier test by 38 in VN."}, "notes": ["The spectrum is that of independent particles, without local fields or spin–orbit coupling. The free electrons' damping isn't calculated, but taken as 0.1 eV. The transitions between bands are smeared by 0.1 eV, and their lifetimes, which would smooth peaks and dips, are left out.", "A reflectance is a flat surface's at normal incidence, and the colour is that of its mirror reflection in daylight. They and ε are means over polarisations. The film is free-standing and has that mean ε, and the sunlight is AM1.5G. The sphere is far smaller than the wavelength, and a value for a range is a mean over photon energy.", "These are the figures of the magnetic order that is given, and can change much with that order. The plasma energy and colour can be far off if the moments are false. Correlation, which makes the electrons of a narrow f band heavier, is left out, so the real plasma energies are probably lower. r²SCAN misplaces the f levels of Ce, so the transitions from or to them are unreliable.", "The lowest plasmon is taken as the first energy at which ε₁ rises through zero with an ε₂ under 2, or under 5 if that zero is sharp. The strongest peak of energy loss can lie far higher. Over 8 eV ε₁ often grazes zero, so the plasmon can be many eV wide, and another zero could have counted. Its energy hasn't been tested against measurement.", "The remaining notes are on the crystal's structure and ground state.", "r²SCAN leaves the 4f electron of trivalent Ce at the Fermi level, which can make an insulator a metal. A partly filled 4f shell has several states in r²SCAN, and a calculation can end in one that is up to 0.1 eV per atom above the lowest.", "r²SCAN can give a metal moments that are too large, or that the real one lacks, and can choose the wrong order."], "caution": "The crystal's structure or ground state is in some doubt; see the notes after the results.", "values": {"unscreened_plasma_energy_of_free_electrons_eV": 2.01, "polarisation_of_plasmon_and_onset": "none, as they are those of the mean ε", "lowest_plasmon_eV": 11.12, "interband_onset_eV": null, "reflectance_percent": {"450 nm": 35, "550 nm": 36, "633 nm": 40, "650 nm": 40}, "permittivity_at_633_nm": {"ε1": 9.7, "ε2": 12}, "interband_ε2": {"0.5 eV": 9.5, "0.75 eV": 2.5, "1 eV": 1.8, "1.25 eV": 4.8, "1.5 eV": 7.5, "2 eV": 12, "3 eV": 9.6, "5 eV": 8.3}, "colour_CIELAB": {"L*": 67, "a*": 3, "b*": 2, "C*": 3}, "sunlight_absorbed_by_an_opaque_piece_percent": 65, "daylight_through_a_10_nm_film_percent": 39, "width_of_hyperbolic_range_eV": 0.0, "absorption_of_a_small_sphere_in_water_um2_per_um3": {"400 to 700 nm": 12, "700 to 1350 nm": 2.9}, "mean_interband_ε2_from_800_to_2500_nm": 4.3}, "structure": {"cell": {"a": 4.1, "c": 20.07}, "sites": [["Ce", "3a", 0, 0, 0], ["Y", "3b", 0, 0, 0.5], ["P", "6c", 0, 0, 0.2475]], "relaxed_in": "r²SCAN", "starting_structure": "a calculated one from the Alexandria database"}, "ground_state": {"method": "r²SCAN", "program": "dft", "energy_above_hull_meV_per_atom": 1, "magnetic_order": "ferromagnetic", "kind_of_order_is_decided_in_this_method": false}, "notes_on_the_results": {"notes": ["The mean ε₁ first rises through zero at 0.70 eV, but with an ε₂ of 4.3 that is too damped to count as a plasmon. With such a loss a zero counts only if its width is under a fifth of its energy, and this one's width is 0.21 eV, which depends on the assumed damping. The lowest zero that is sharp, or has little loss, is the plasmon at 11.12 eV.", "Up to 8 eV, the mean ε₂ of the transitions between bands has a local peak of 12 at 2.0 eV. It is already over 1 at 0.3 eV, the lowest energy that is looked at, so no onset is given. A clear window, in which it stays under 1 just above the plasmon, is looked for only where the plasmon lies under 5 eV.", "Between 0.5 and 5 eV, a small sphere of it in water absorbs with its most prominent peak at 0.66 eV, where its cross-section for each volume is 12 μm² per μm³ and ε is −1.6 + 5.0i for the polarisation that absorbs most. By 5 eV that cross-section has risen further, to 43. The sphere's plasmon needs ε₁ near −3.5 and a small ε₂.", "The remaining notes are on the crystal's structure and ground state.", "The magnetic order is undecided, since the lowest states are too close to rank with confidence."]}, "run_times": {"this_property": ["r²SCAN single point with independent-particle optics (4 atoms, 2,048 k-points, 45 empty bands, k·p interpolation between the k-points, spin-polarised): 41 min on 4 vCPUs (AMD EPYC)."]}}